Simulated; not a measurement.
{"material": "amorphous SiO₂/largely crystalline HfO₂ with an oxide layer of Mg, at 10.9×10¹⁴ cations/cm²", "family": "thinner and thicker dipole layers between amorphous silica and largely crystalline hafnia", "design": {"dopant": "Mg", "codopant": null, "share": 50, "cations": 12}, "added_cations_1e14_per_cm2": {"Mg": 10.88}, "method": "Learned potentials made this structure. NEP89 quenched the two films, and PET-MAD relaxed them, and then, with every mass set to 25 u, melted the middle of the stack at 5000 K, held it at 3200 K for 4.5 ps, cooled it to 1400 K in 9 ps and then to 100 K, and relaxed it. r²SCAN at 500 eV (PAW, Γ point, dipole correction) then relaxed it for up to 12 steps, towards 0.12 eV/Å. Atoms tagged 0 stayed where the potentials put them, and those tagged 2 moved as one body. The undoped stacks' and crystalline oxides' values were calculated beforehand in the DFT code, with the same PAW files. A threshold shift is the vacuum step of a blank, which is the same stack with a layer of HfO₂, less this stack's. The blank's layer has as many cations as this one. What HSE06 adds to the blank is taken from a blank with eight. No cell was tested for whether bonds still join the silica to the hafnia.", "check_against_measurements": "At this dose the method failed its check. With La, Al and Y, mean shifts from the blank were 0.37 V off, where predicting no shift gives 0.29, though the three came out in the measured order. From the stack with no layer, which wasn't the check's zero, they were 0.20 V off. The measured values were interpolated or scaled from other doses, and the other elements and quantities are unchecked at this one. Measured with Mg alone, in other stacks: −0.2 V (Ritzenthaler et al., ICICDT 2015) and −0.5 V (Sato et al., VLSI Symposium 2008), both at unknown doses.", "limits": "There is no silicon channel, gate metal or fixed charge, and the layer was put at the interface by hand. The potentials have no explicit long-range electrostatics. PET-MAD's energies favour large dipoles more than r²SCAN's do, so it probably exaggerates differences between layers. The slab's free faces can set its gap. The melt's height is fixed by an assumed volume for each oxide, which the added thickness mostly repeats.", "note": "This is one small glass. Its step scatters from glass to glass by 0.6 to 1.2 V, depending on the layer, so only the mean of many is a prediction. A state's shares are as the DFT code divides it among the atoms, and another division would give other shares.", "zero_of_the_shifts": "The blank only adds HfO₂ to HfO₂, which should shift nothing, yet its vacuum step lies 0.41 ± 0.05 V from that of the stack with no layer, for an unknown cause. So the zero of these shifts is unsure by about that much, and those from the blank were mostly more negative than the measured ones.", "threshold_shift_of_all_cells_V": {"mean": -0.498, "standard_error": 0.091, "cells": 128, "mean_from_the_stack_with_no_layer": -0.088}, "r2SCAN": {"vacuum_step_hafnia_less_silica_eV": -1.189, "slab_gap_eV": 4.116, "highest_filled_state_shares": {"O": 0.93, "Si": 0.01, "Hf": 0.01, "Mg": 0.04}, "lowest_empty_state_shares": {"O": 0.56, "Si": 0.04, "Hf": 0.28, "Mg": 0.13}, "threshold_shift_V": -0.684, "largest_force_left_eV_per_angstrom": 0.109, "dopants": {"Mg": {"effective_coordination_number": 4.24, "oxygen_bond_angstrom": 2.044, "share_of_its_oxygens_on_Si": 0.38, "share_of_its_oxygens_on_Hf": 0.62}}, "Si_O_Si_bridges": 41, "oxygens_on_one_Si": 13, "O_O_bonds": 0}, "structure_from_the_learned_potentials": {"cell_angstrom": [10.5, 10.5, 28.0], "elements": "O O O O Si O O Si O Si O Si O O O O O Si Si O O Si Si Si O Si O O O Si O O O Si Si O O O Si O Si O O Si O Si O O Si O O O O O Si O O O O O O Si O Si Si O O O Si O O Si O O Hf O O O O O Hf O Hf Hf O O O Hf Hf O Hf Hf O O Hf Hf O O O O O O O O O Hf O O Hf Hf O O O O O O O Hf O O O Hf Hf Hf O Hf Hf O O O Hf O O O Hf O O O Hf O Hf O Hf O O O O O O Mg O O Mg Mg Mg O Mg Mg Mg Mg O Mg O Mg Mg Mg O O", "tags": "111010101100111010101010011111110101000001110000000000011001110011110001112212122212112122222111111122121221212212112121112111222212211221112122111111111111111111111111", "positions_angstrom": [[4.713, 7.14, 13.019], [7.772, 8.318, 9.43], [10.121, 0.23, 11.258], [5.884, 2.443, 5.278], [2.226, 0.886, 14.97], [0.564, 1.267, 5.193], [5.93, 1.486, 12.341], [8.22, 1.629, 8.078], [8.72, 6.022, 9.289], [5.25, 7.834, 11.666], [4.979, 0.571, 7.043], [3.121, 4.092, 7.461], [7.429, 10.163, 11.237], [0.445, 8.909, 9.564], [2.639, 6.283, 11.292], [8.508, 2.124, 5.038], [9.377, 8.334, 11.571], [9.2, 8.319, 5.655], [1.491, 7.984, 8.758], [8.0, 7.351, 5.049], [5.555, 0.7, 9.748], [5.835, 0.018, 8.296], [7.905, 8.654, 11.006], [1.862, 1.843, 8.555], [3.276, 1.653, 5.409], [4.39, 7.902, 8.798], [8.552, 1.884, 9.639], [3.28, 4.928, 8.87], [1.711, 3.948, 10.676], [2.203, 5.43, 10.017], [9.871, 2.733, 11.739], [1.233, 6.406, 9.104], [7.012, 6.582, 7.326], [8.903, 5.448, 10.792], [3.934, 6.487, 5.948], [2.961, 8.495, 9.255], [9.583, 1.3, 7.275], [5.411, 6.386, 5.254], [4.66, 1.943, 6.228], [0.157, 7.94, 5.006], [6.974, 6.236, 5.725], [1.433, 8.867, 12.084], [3.15, 2.034, 9.515], [9.904, 1.67, 10.559], [1.915, 0.639, 7.464], [9.534, 1.0, 5.671], [1.792, 3.168, 7.593], [2.84, 7.321, 5.089], [8.152, 7.243, 8.286], [7.395, 0.229, 7.89], [2.162, 9.77, 5.203], [4.149, 7.168, 7.389], [7.429, 4.682, 5.407], [3.195, 5.057, 6.173], [1.643, 8.293, 5.586], [4.863, 9.503, 11.702], [4.982, 7.226, 10.177], [9.048, 9.944, 5.404], [7.467, 2.858, 7.32], [10.277, 5.742, 11.517], [4.088, 3.67, 11.664], [5.946, 0.322, 11.288], [4.41, 3.12, 7.317], [1.981, 0.748, 5.818], [2.942, 2.797, 10.953], [0.595, 1.749, 9.496], [5.493, 8.979, 8.396], [2.622, 1.61, 12.0], [7.337, 3.072, 5.712], [9.196, 7.953, 7.258], [1.437, 8.235, 7.183], [0.188, 9.237, 11.134], [0.14, 8.534, 19.311], [0.102, 5.655, 18.822], [2.121, 0.502, 22.566], [0.368, 6.901, 22.99], [7.862, 5.626, 18.83], [2.124, 9.749, 20.982], [5.707, 6.485, 17.441], [5.622, 9.756, 20.978], [9.12, 0.503, 22.564], [5.621, 7.229, 21.179], [9.134, 7.284, 18.792], [5.621, 0.506, 22.563], [9.517, 4.385, 13.988], [4.642, 8.64, 16.026], [5.621, 1.979, 21.173], [6.485, 1.959, 17.946], [7.372, 8.343, 21.462], [7.372, 4.461, 22.935], [5.62, 5.756, 22.567], [0.372, 3.089, 21.464], [3.872, 4.46, 22.939], [0.445, 3.162, 19.324], [5.432, 5.054, 15.773], [0.388, 8.593, 15.902], [4.483, 3.907, 14.439], [1.306, 0.55, 18.525], [3.024, 0.868, 16.405], [9.598, 9.982, 16.588], [0.371, 4.459, 22.935], [9.122, 7.224, 21.169], [9.379, 7.283, 16.798], [7.374, 6.903, 22.989], [7.484, 8.318, 19.35], [7.372, 3.093, 21.461], [2.121, 7.222, 21.176], [3.657, 5.841, 18.844], [3.87, 8.341, 21.466], [9.214, 4.01, 18.64], [7.371, 9.711, 22.937], [0.37, 9.708, 22.933], [7.251, 3.285, 19.346], [2.121, 1.972, 21.174], [8.577, 1.764, 17.702], [3.94, 8.605, 19.071], [3.869, 6.902, 22.994], [5.862, 5.153, 18.942], [9.122, 1.975, 21.175], [6.271, 1.772, 15.926], [3.584, 3.236, 19.402], [2.72, 1.858, 18.184], [3.87, 3.092, 21.464], [4.992, 0.106, 16.047], [5.692, 3.869, 17.396], [1.973, 4.736, 18.927], [2.12, 5.752, 22.568], [5.62, 4.507, 20.98], [3.87, 1.652, 22.99], [3.872, 9.71, 22.939], [8.011, 0.489, 15.76], [7.37, 1.653, 22.988], [9.118, 9.752, 20.979], [1.889, 8.133, 17.132], [3.798, 7.357, 17.388], [9.122, 4.501, 20.978], [0.371, 1.65, 22.993], [6.656, 10.377, 17.484], [9.048, 5.869, 15.257], [2.164, 3.614, 17.222], [9.121, 5.755, 22.561], [1.47, 2.319, 14.837], [0.372, 8.338, 21.461], [2.123, 4.501, 20.983], [7.823, 4.587, 11.499], [3.64, 5.865, 15.944], [6.66, 9.815, 14.84], [8.716, 1.771, 14.48], [10.438, 7.224, 14.462], [2.918, 10.202, 12.384], [7.019, 6.157, 14.975], [3.671, 0.608, 14.139], [9.861, 0.281, 18.494], [8.301, 3.096, 12.868], [10.068, 2.933, 15.26], [6.883, 7.746, 11.888], [1.972, 9.257, 18.972], [2.536, 4.199, 15.224], [3.665, 5.317, 12.709], [5.825, 9.39, 18.998], [1.873, 5.103, 13.597], [1.124, 6.825, 12.711], [9.365, 4.341, 16.624], [5.97, 7.971, 14.551], [4.426, 2.351, 13.16], [0.535, 4.134, 12.498], [4.651, 1.036, 18.172], [1.318, 10.059, 14.81]]}, "structure_after_r2SCAN": {"cell_angstrom": [10.5, 10.5, 28.0], "elements": "O O O O Si O O Si O Si O Si O O O O O Si Si O O Si Si Si O Si O O O Si O O O Si Si O O O Si O Si O O Si O Si O O Si O O O O O Si O O O O O O Si O Si Si O O O Si O O Si O O Hf O O O O O Hf O Hf Hf O O O Hf Hf O Hf Hf O O Hf Hf O O O O O O O O O Hf O O Hf Hf O O O O O O O Hf O O O Hf Hf Hf O Hf Hf O O O Hf O O O Hf O O O Hf O Hf O Hf O O O O O O Mg O O Mg Mg Mg O Mg Mg Mg Mg O Mg O Mg Mg Mg O O", "tags": "111010101100111010101010011111110101000001110000000000011001110011110001112212122212112122222111111122121221212212112121112111222212211221112122111111111111111111111111", "positions_angstrom": [[4.603, 7.133, 12.966], [7.752, 8.309, 9.425], [10.088, 0.2, 11.239], [5.884, 2.443, 5.278], [1.922, 0.897, 14.734], [0.564, 1.267, 5.193], [5.847, 1.468, 12.316], [8.22, 1.629, 8.078], [8.71, 5.997, 9.229], [5.198, 7.804, 11.631], [4.979, 0.571, 7.043], [3.121, 4.092, 7.461], [7.389, 10.137, 11.255], [0.388, 8.882, 9.531], [2.57, 6.283, 11.24], [8.508, 2.124, 5.038], [9.33, 8.311, 11.562], [9.2, 8.319, 5.655], [1.466, 7.973, 8.749], [8.0, 7.351, 5.049], [5.554, 0.712, 9.738], [5.835, 0.018, 8.296], [7.855, 8.626, 11.005], [1.862, 1.843, 8.555], [3.276, 1.653, 5.409], [4.363, 7.902, 8.796], [8.541, 1.868, 9.635], [3.271, 4.935, 8.856], [1.658, 3.938, 10.601], [2.161, 5.421, 9.971], [9.811, 2.693, 11.713], [1.199, 6.391, 9.049], [7.012, 6.582, 7.326], [8.841, 5.382, 10.71], [3.934, 6.487, 5.948], [2.93, 8.492, 9.26], [9.583, 1.3, 7.275], [5.411, 6.386, 5.254], [4.66, 1.943, 6.228], [0.157, 7.94, 5.006], [6.974, 6.236, 5.725], [1.391, 8.829, 12.018], [3.165, 2.037, 9.474], [9.892, 1.636, 10.539], [1.915, 0.639, 7.464], [9.534, 1.0, 5.671], [1.792, 3.168, 7.593], [2.84, 7.321, 5.089], [8.152, 7.243, 8.286], [7.395, 0.229, 7.89], [2.162, 9.77, 5.203], [4.149, 7.168, 7.389], [7.429, 4.682, 5.407], [3.195, 5.057, 6.173], [1.643, 8.293, 5.586], [4.823, 9.478, 11.635], [4.944, 7.187, 10.149], [9.048, 9.944, 5.404], [7.467, 2.858, 7.32], [10.204, 5.68, 11.436], [4.035, 3.676, 11.599], [5.909, 0.297, 11.272], [4.41, 3.12, 7.317], [1.981, 0.748, 5.818], [2.894, 2.812, 10.889], [0.601, 1.718, 9.499], [5.465, 8.987, 8.418], [2.553, 1.604, 11.899], [7.337, 3.072, 5.712], [9.196, 7.953, 7.258], [1.437, 8.235, 7.183], [0.131, 9.205, 11.1], [-0.235, 8.523, 19.075], [-0.266, 5.641, 18.615], [1.74, 0.489, 22.325], [-0.012, 6.887, 22.75], [7.501, 5.606, 18.596], [1.743, 9.735, 20.741], [5.378, 6.499, 17.247], [5.241, 9.743, 20.738], [8.739, 0.49, 22.323], [5.24, 7.216, 20.938], [8.759, 7.262, 18.563], [5.24, 0.492, 22.322], [9.338, 4.377, 13.842], [4.343, 8.658, 15.909], [5.24, 1.966, 20.932], [6.117, 1.95, 17.754], [6.991, 8.329, 21.221], [6.991, 4.447, 22.694], [5.24, 5.742, 22.326], [-0.008, 3.075, 21.223], [3.491, 4.446, 22.698], [0.094, 3.141, 19.088], [5.165, 5.084, 15.604], [0.065, 8.606, 15.693], [4.253, 3.897, 14.305], [0.928, 0.519, 18.286], [2.672, 0.939, 16.188], [9.248, 9.973, 16.382], [-0.01, 4.445, 22.695], [8.741, 7.211, 20.929], [9.066, 7.288, 16.58], [6.993, 6.889, 22.748], [7.103, 8.296, 19.113], [6.991, 3.079, 21.221], [1.74, 7.208, 20.935], [3.292, 5.816, 18.613], [3.489, 8.327, 21.225], [8.842, 3.977, 18.426], [6.991, 9.697, 22.696], [-0.011, 9.694, 22.692], [6.872, 3.281, 19.132], [1.74, 1.958, 20.934], [8.226, 1.786, 17.502], [3.563, 8.571, 18.885], [3.488, 6.888, 22.753], [5.504, 5.15, 18.733], [8.741, 1.961, 20.934], [5.919, 1.775, 15.732], [3.218, 3.214, 19.166], [2.33, 1.845, 17.974], [3.49, 3.078, 21.223], [4.639, 0.126, 15.868], [5.347, 3.87, 17.192], [1.59, 4.736, 18.698], [1.74, 5.738, 22.327], [5.24, 4.494, 20.74], [3.49, 1.638, 22.749], [3.492, 9.696, 22.698], [7.681, 0.509, 15.578], [6.989, 1.64, 22.747], [8.738, 9.738, 20.738], [1.552, 8.12, 16.915], [3.443, 7.346, 17.185], [8.741, 4.488, 20.737], [-0.01, 1.636, 22.753], [6.348, 10.404, 17.316], [8.797, 5.861, 15.058], [1.776, 3.597, 16.997], [8.74, 5.741, 22.321], [1.197, 2.339, 14.545], [-0.009, 8.324, 21.22], [1.742, 4.487, 20.742], [7.721, 4.534, 11.366], [3.355, 5.871, 15.739], [6.355, 9.818, 14.684], [8.439, 1.799, 14.336], [10.206, 7.207, 14.284], [2.866, 10.172, 12.218], [6.776, 6.144, 14.826], [3.422, 0.553, 14.0], [9.482, 0.223, 18.292], [8.148, 3.057, 12.717], [9.81, 2.929, 15.131], [6.825, 7.706, 11.858], [1.6, 9.232, 18.741], [2.297, 4.184, 15.086], [3.546, 5.295, 12.663], [5.446, 9.379, 18.764], [1.724, 5.112, 13.485], [1.005, 6.795, 12.624], [9.047, 4.349, 16.443], [5.729, 7.972, 14.526], [4.312, 2.326, 13.085], [0.424, 4.081, 12.474], [4.282, 0.996, 17.944], [0.997, 10.083, 14.626]]}, "run_times": ["melt and quench of 2 cells with the learned potential PET-MAD, 64 runs (168 atoms): 2,048 to 5,435 s each on 4 vCPUs (AMD EPYC, Intel Xeon).", "r²SCAN relaxation, 128 runs (168 atoms): 111 to 1,016 s each on 16 vCPUs (AMD EPYC, Intel Xeon).", "HSE06 single point, 4 runs (168 atoms): 385 to 671 s each on 16 vCPUs (AMD EPYC, Intel Xeon)."]}